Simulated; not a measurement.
{"formula": "RaGaSiH", "space_group": "P3m1", "property": "orbital make-up of the electronic states", "method": {"name": "r²SCAN, with Löwdin's projections of the states", "program": "our DFT code", "known_error": "In our tests on 61 crystals, our DFT code and VASP agreed within 0.05 eV on a centre and 1 point on a share nine times in ten, but another choice of orbitals often changes a share by 10 to 60% of itself, and typically moves a centre by 0.1 eV, or by 0.3 for an early metal's d and 0.7 for a metal's p."}, "notes": ["Our DFT code projects the states on free atoms' orbitals, made orthogonal by Löwdin's method, and our own script averages over energy, so counts and shares are approximate.", "A shell's centre is the mean energy of the middle 80% of its filled states, over all its element's atoms, and its marks are the means around their 10% and 90% points. Its count includes its share of the bonds, so a formally empty shell has one too.", "Energies are from the valence-band top, and states are counted down to −12 eV, or −17 for Ga 4s, Ga 4p and Si 3p. A shell may have gaps between its marks, so its centre is a mean and needn't be a level. Weight in a distant band can pull a mark far out, and the centre too.", "The shares of the highest filled and the lowest empty state are means over any states that are degenerate with them. Those within 0.3 eV can differ, since a flatter band nearby can outweigh that state.", "The rest of the states lies in shells that aren't named, such as most elements' outer s, or in no orbital, as between the atoms. Most metals' empty p shells aren't projected on, so their neighbours' counts and shares take in part of that weight.", "The empty d shell of Ra is projected on for the shares, and not for the counts.", "The d shell of Ra is wide enough to take in part of the neighbours' states, so its weight in the filled states can be too high.", "The values leave out spin–orbit coupling.", "The remaining notes are on the crystal's structure and ground state.", "Nearly all the compounds of Ra from which the hull is built are copies of like elements' compounds, so a missing competing phase is likelier than usual."], "structure": {"cell": {"a": 4.323, "c": 5.468}, "sites": [["Ra", "1a", 0, 0, 0], ["Ga", "1b", "1/3", "2/3", 0.4623], ["Si", "1c", "2/3", "1/3", 0.5436], ["H", "1b", "1/3", "2/3", 0.1472]], "relaxed_in": "r²SCAN", "starting_structure": "a calculated one, made by putting other elements into a structure from the Materials Project or the Crystallography Open Database, with its cell estimated from like compounds, by learned potentials and a fit to DFT's volumes"}, "values": {"filled_shells": {"Ga 4s": {"electrons_per_atom": 1.1, "centre_eV": -6.7, "lower_mark_eV": -9.3, "upper_mark_eV": -2.4}, "Ga 4p": {"electrons_per_atom": 2.3, "centre_eV": -3.37, "lower_mark_eV": -8.6, "upper_mark_eV": -0.8}, "Si 3p": {"electrons_per_atom": 3.4, "centre_eV": -1.51, "lower_mark_eV": -5.8, "upper_mark_eV": -0.3}, "H 1s": {"electrons_per_atom": 1.2, "centre_eV": -4.05, "lower_mark_eV": -7.2, "upper_mark_eV": -1.0}}, "shares_within_0.3_eV_of_the_valence_band_top_percent": {"Si 3p": 58, "Ra 6d": 16, "Ga 4p": 10, "H 1s": 8, "Ga 4s": 1, "the rest": 7}, "shares_within_0.3_eV_of_the_conduction_band_bottom_percent": {"Ra 6d": 44, "Ga 4p": 25, "Si 3p": 10, "Ga 4s": 6, "H 1s": 1, "the rest": 14}, "shares_of_the_highest_filled_state_percent": {"Si 3p": 61, "Ga 4p": 37, "the rest": 2}, "shares_of_the_lowest_empty_state_percent": {"Ra 6d": 43, "Ga 4p": 28, "Si 3p": 8, "Ga 4s": 6, "H 1s": 2, "the rest": 14}}, "ground_state": {"method": "r²SCAN", "program": "our DFT code", "energy_above_hull_meV_per_atom": 16, "magnetic_order": "none"}, "notes_on_the_results": {"notes": ["The remaining notes are on the crystal's structure and ground state.", "At its size, the gap in r²SCAN is typically 20 to 40% too narrow, by our tests, and can be under half the real one."]}, "run_times": {"this_property": ["Our DFT code, r²SCAN single point with density of states, 2 runs (4 atoms, 384 k-points, 2,250-point k-mesh for the density of states): 18 to 21 s each on 4 vCPUs (AMD EPYC).", "Of these, the runs added for the analysis of the shells (methods run: r²SCAN) used 84 vCPU-seconds.", "Of these, the runs added for the analysis of the band edges (methods run: r²SCAN) used 72 vCPU-seconds.", "A calculation may also rest on runs that weren't added for it."]}}